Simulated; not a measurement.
{"formula": "SnBi2Po4", "space_group": "R-3m", "property": "relaxed structure and formation energy", "method": {"name": "r²SCAN+rVV10", "program": "dft", "known_error": "On layered crystals in our tests, it missed measured formation enthalpies by 0.08 eV per atom and volumes by 1.9% on average."}, "notes": ["A learned potential took the relaxation's first steps, and DFT finished it. No distortion of lower symmetry was looked for, except any that an order of spins or orbitals brings, so the crystal may be unstable against one.", "The hull is built from a list of measured and predicted phases of these elements, in the same method. Most of those were relaxed by a learned potential and then loosely by DFT, which in a few left the potential's cell as it was.", "Without spin–orbit coupling, which lowers free atoms of Tl, Pb, Bi and Po, the cohesive energy is too high.", "The density takes Po's mass number as 209.", "A label such as Po1 counts that element's sites, in the structure's order.", "Nearly all the compounds of Po from which the hull is built are copies of like elements' compounds, so a missing competing phase is likelier than usual.", "Polonium has no stable isotope, so this crystal is radioactive."], "caution": "Some of these results are doubtful; see the notes after them.", "structure": {"cell": {"a": 4.52, "c": 42.675}, "sites": [["Sn", "3a", 0, 0, 0], ["Bi", "6c", 0, 0, 0.4265], ["Po", "6c", 0, 0, 0.1346], ["Po", "6c", 0, 0, 0.2891]], "relaxed_in": "r²SCAN+rVV10", "before_relaxation": {"source": "a guess, made by putting other elements into another crystal's structure, with its cell estimated from like compounds, by learned potentials and a fit to DFT's volumes", "space_group": "R-3m", "cell": {"a": 4.517, "c": 43.539}, "sites": [["Sn", "3a", 0, 0, 0], ["Bi", "6c", 0, 0, 0.4275], ["Po", "6c", 0, 0, 0.1358], ["Po", "6c", 0, 0, 0.2896]]}}, "values": {"formation_energy_eV_per_atom": -0.158, "energy_above_hull_meV_per_atom": 0, "cohesive_energy_eV_per_atom": 2.78, "band_gap_eV": 0.0, "states_at_fermi_level_per_eV_per_atom": 0.003, "unenhanced_sommerfeld_coefficient_mJ_per_K2_per_mol_of_atoms": 0.007, "density_g_per_cm3": 9.06, "volume_Å3_per_atom": 35.96, "magnetic_order": "none", "formation_energy_with_spin_orbit_eV_per_atom": -0.071, "band_gap_with_spin_orbit_eV": 0.0, "states_at_fermi_level_with_spin_orbit_per_eV_per_atom": 0.09, "dimensions_of_bonding": 2, "is_polar": false, "nearest_neighbours_Å": {"Bi–Po": 3.15, "Sn–Po": 3.22}, "neighbours": {"Sn": "6 Po at 3.22 Å [octahedron]", "Bi": "6 Po (3 at 3.15 and 3 at 3.34 Å) [octahedron, angles 85 to 92°]", "Po1": "3 Bi at 3.15 Å", "Po2": "3 Sn at 3.22 Å and 3 Bi at 3.34 Å"}, "shortest_distances_of_other_pairs_Å": {"Po–Po": 3.78}, "lowest_mixture_of_other_formulas": [{"formula": "SnBi4Po7", "space_group": "P-3m1", "share_of_atoms": 0.857, "formation_energy_eV_per_atom": -0.16, "structure_is_by_analogy": true}, {"formula": "SnPo", "space_group": "Fm-3m", "share_of_atoms": 0.143, "formation_energy_eV_per_atom": -0.144, "structure_is_by_analogy": true}], "energy_above_that_mixture_meV_per_atom": 0}, "notes_on_the_results": {"notes": ["Its filled and empty bands overlap or come close between the points of the k-mesh that was tried first. So its energy is from a series of denser meshes, the last two of which agree within 1 meV per atom.", "The values with spin–orbit coupling rest on a further run, with no atom moved. All the others leave it out. In our tests on four compounds of Pb, formation energies lay 0.12 eV per atom below measured enthalpies on average without the coupling, and 0.03 below with it. The coupling's change in the states at the Fermi level is only rough, above all near a band's edge, since its tetrahedra aren't corrected for the bands' curvature. The states vary steeply with energy near the Fermi level, so their average can be far from the density at that level itself.", "The states at the Fermi level are averaged over about 0.1 eV. The mesh of k-points doesn't resolve so few, so they and the Sommerfeld coefficient are only rough.", "The strongest bonds, judged by their lengths, form layers, and the shortest contact between those is Po–Po at 3.78 Å.", "The formation energy is relative to grey Sn, rhombohedral Bi and simple cubic Po.", "Another structure of this formula, one built by analogy with a form of Bi₂SnTe₄, in space group Cm, lies 35 meV per atom above the crystal.", "The relaxed crystal is itself among the listed phases, one built by analogy with a form of Bi₂SnTe₄.", "No moments survive from a start with parallel spins.", "Any gap is under 0.05 eV, as the valence and conduction bands touch or nearly do. They are at most 0.02 eV apart.", "With spin–orbit coupling it has no gap, as the valence and conduction bands overlap by at least 0.32 eV.", "Its bands, in r²SCAN+rVV10, touch or overlap only slightly, and that functional can close a real gap."]}, "run_times": {"relaxation_and_ground_state": ["The learned potential PET-MAD, first guess at the structure, which DFT may not use (7 atoms): 10 s on 4 vCPUs (AMD EPYC).", "r²SCAN+rVV10 single point, 3 runs (7 atoms): from 37 s (49 k-points, spin-polarised) to 3.1 min (1,352 k-points) on 4 vCPUs, summing to 6.5 min.", "r²SCAN+rVV10 relaxation, 2 runs (7 atoms): 2.0 min (100 k-points, 12 steps) and 5.8 min (432 k-points, 10 steps) on 4 vCPUs.", "r²SCAN+rVV10 relaxation, 3 runs (7 atoms): from 63 s (169 k-points, 13 steps) to 7.7 min (3,456 k-points, 9 steps) on 16 vCPUs, summing to 10 min.", "r²SCAN+rVV10 single point with band energies, 5 runs (7 atoms): from 27 s (196 k-points, bands at 14 k-points) to 2.0 min (196 k-points, bands at 338 k-points) on 4 vCPUs (Intel Xeon), summing to 4.7 min.", "r²SCAN+rVV10 single point with band energies (7 atoms, 98 k-points, bands at 341 k-points): 44 s on 16 vCPUs (Intel Xeon).", "r²SCAN+rVV10 single point with density of states (7 atoms, 100 k-points, 800-point k-mesh for the density of states): 58 s on 4 vCPUs (Intel Xeon).", "r²SCAN+rVV10+SOC single point with density of states (7 atoms, 100 k-points, 800-point k-mesh for the density of states): 18 min on 4 vCPUs (Intel Xeon).", "r²SCAN+rVV10+SOC single point with band energies (7 atoms, 100 k-points, bands at 9 k-points): 2.1 min on 4 vCPUs (Intel Xeon).", "Together these used 5.7 vCPU-hours."]}}